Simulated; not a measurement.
{"formula": "KZn2(BO3)Cl2", "space_group": "R32", "property": "Raman spectrum", "method": {"name": "harmonic modes at Γ, from force constants, Born charges and Raman tensors by perturbation theory in r²SCAN, with Placzek's formula for a powder's areas at 532 nm and 300 K, off resonance", "program": "The DFT code, with our own scripts for the modes, their symmetries and their areas", "known_error": "In our tests on 40 insulators, half of 110 measured Raman lines were met within 1.4%, and nine in ten within 7%; the line of largest area was the one that is measured strongest in 8 of 10 crystals (whose spectra we took from memory), and no efficiency was set against a measured one."}, "notes": ["Strongest means of largest area. Widths aren't calculated, and a narrow line may stand taller.", "Only a few kinds of bond are examined in naming a mode's motion, so it may also stretch others.", "Stability away from Γ wasn't calculated.", "The remaining notes are on the crystal's structure and ground state.", "The gap in r²SCAN is typically 20 to 30% too narrow, by our tests."], "structure": {"cell": {"a": 4.948, "c": 26.383}, "sites": [["K", "3a", 0, 0, 0], ["Zn", "6c", 0, 0, 0.1944], ["B", "3b", 0, 0, 0.5], ["O", "9e", 0.2774, 0, 0.5], ["Cl", "6c", 0, 0, 0.2798]], "relaxed_in": "r²SCAN", "starting_structure": "a calculated one from the Materials Project"}, "values": {"lines_allowed_by_symmetry": 11, "strongest_line_cm-1": 93, "strongest_line_percent_of_area": 55, "strongest_line_efficiency_1e-9_per_cm_per_sr": 46, "total_efficiency_1e-9_per_cm_per_sr": 84, "lines": [{"frequency_cm-1": 43, "symmetry": "E", "area_percent_of_strongest": null, "kinetic_energy_and_motion": "Cl 34%, K 27%, Zn 21%"}, {"frequency_cm-1": 93, "symmetry": "E", "area_percent_of_strongest": 100, "kinetic_energy_and_motion": "Cl 91%"}, {"frequency_cm-1": 128, "symmetry": "E", "area_percent_of_strongest": 3, "kinetic_energy_and_motion": "K 56%, Cl 38%"}, {"frequency_cm-1": 141, "symmetry": "A1", "area_percent_of_strongest": 42, "kinetic_energy_and_motion": "Zn 65%, Cl 35%"}, {"frequency_cm-1": 160, "symmetry": "E", "area_percent_of_strongest": 3, "kinetic_energy_and_motion": "O 55%, Zn 31%"}, {"frequency_cm-1": 218, "symmetry": "E", "area_percent_of_strongest": 4, "kinetic_energy_and_motion": "Zn 75%, O 24%"}, {"frequency_cm-1": 314, "symmetry": "A1", "area_percent_of_strongest": 24, "kinetic_energy_and_motion": "Cl 65%, Zn 35%"}, {"frequency_cm-1": 394, "symmetry": "E", "area_percent_of_strongest": "<1", "kinetic_energy_and_motion": "O 63%, Zn 24%; shifts BO₃ groups"}, {"frequency_cm-1": 695, "symmetry": "E", "area_percent_of_strongest": 2, "kinetic_energy_and_motion": "O 91%; bends BO₃ groups"}, {"frequency_cm-1": 974, "symmetry": "A1", "area_percent_of_strongest": 4, "kinetic_energy_and_motion": "O 100%; stretches B–O symmetrically"}, {"frequency_cm-1": 1269, "symmetry": "E", "area_percent_of_strongest": 1, "kinetic_energy_and_motion": "B 74%, O 26%; stretches B–O antisymmetrically"}], "optical_modes_by_where_symmetry_allows_them": {"Raman": "3A1", "infrared": "5A2", "Raman and infrared": "8E"}, "mean_electronic_permittivity": 2.4}, "ground_state": {"method": "r²SCAN", "program": "dft", "energy_above_hull_meV_per_atom": 0, "magnetic_order": "none"}, "notes_on_the_results": {"notes": ["Its lines under 50 cm⁻¹ aren't counted among the strongest, in the shares or in the efficiencies. They lie close to the laser's own line, and their areas go nearly as the inverse square of an unsure frequency. As calculated, and in percent of the strongest line above 50 cm⁻¹, the area is 12 at 43 cm⁻¹.", "Polar modes are given at their transverse frequencies, with only the Raman area that is scattered within about 15 cm⁻¹ of those. Their longitudinal and oblique waves scatter at other frequencies, up to 1330 cm⁻¹, and are left out of the lines, the total and the shares."]}, "run_times": {"this_property": ["r²SCAN DFPT Γ-point phonons, permittivity and Born charges with their ground state (9 atoms, 50 k-points, further k-points of its own for the field's response): 16 s on 16 vCPUs (AMD EPYC).", "r²SCAN DFPT Raman tensors and χ⁽²⁾ with their ground state (9 atoms, 4×4×4 k-mesh, further k-points of its own for the field's response): 33 s on 16 vCPUs (AMD EPYC).", "Together these used 13 vCPU-minutes."]}}